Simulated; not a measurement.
{"formula": "HgSb2", "space_group": "I4_1/amd", "property": "plasma frequency and Fermi velocity", "method": {"name": "r²SCAN+rVV10", "program": "The DFT code and BoltzTraP2 26.3.1", "known_error": "In our tests on 28 metals, its plasma frequencies missed the measured ones by 13% in the median and were mostly too high, most of all in the magnets Fe and FeSn, at 1.7 and 2.6 times the measured."}, "notes": ["BoltzTraP2 interpolated the bands from 14881 irreducible k-points. The sums over the Fermi surface are at 300 K, without spin–orbit coupling. The plasma frequency is Drude's, unscreened. All electrons are taken to have one mean free path λ, which isn't calculated. Correlations that make electrons heavier are left out."], "caution": "The crystal's structure or ground state is in some doubt; see the notes after the results.", "values": {"plasma_frequency_eV": 6.1, "rms_fermi_velocity_1e5_m_per_s": 9.89, "resistivity_times_mean_free_path_1e-16_ohm_m2": 13.8, "lowest_plasma_frequency_eV": 4.46, "highest_plasma_frequency_eV": 6.77, "resistivity_times_mean_free_path_along_best_axis_1e-16_ohm_m2": 11.5, "resistivity_times_mean_free_path_along_worst_axis_1e-16_ohm_m2": 23.3}, "structure": {"origin_choice": 2, "cell": {"a": 5.834, "c": 9.419}, "sites": [["Hg", "4a", 0, 0.75, 0.125], ["Sb", "8e", 0, 0.25, 0.2152]], "relaxed_in": "r²SCAN+rVV10", "starting_structure": "a calculated one from the Alexandria database"}, "ground_state": {"method": "r²SCAN+rVV10", "program": "dft", "energy_above_hull_meV_per_atom": 129, "magnetic_order": "none"}, "notes_on_the_results": {"notes": ["The plasma frequency is 6.77 eV in the ab plane and 4.46 along c, with a root mean square of 6.10. On their own k-mesh, these sums have 0.39 states per eV and atom at the Fermi level.", "The resistivity times λ is 11.5 × 10⁻¹⁶ Ω m² in the ab plane and 23.3 along c, with a harmonic mean of 13.8.", "The remaining notes are on the crystal's structure and ground state.", "Another structure of this formula, one from Alexandria in space group P-3m1, lies 87 meV per atom below the crystal."]}, "run_times": {"this_property": ["r²SCAN+rVV10 single point with band energies (6 atoms, 7×7×7 k-mesh, bands at 59 k-points): 15 s on 4 vCPUs (Intel Xeon).", "r²SCAN+rVV10 single point with band energies, 21 runs (6 atoms, 7×7×7 k-mesh): from 5 s (bands at 126 k-points) to 34 s (bands at 2,126 k-points) on 16 vCPUs, summing to 7.0 min.", "BoltzTraP2, band interpolation and Boltzmann transport, 5 runs (6 atoms): from 7 s (4 bands, 126 irreducible k-points) to 33 s (6 bands, 2,176 irreducible k-points) on 4 vCPUs (AMD EPYC), summing to 67 s.", "BoltzTraP2, band interpolation and Boltzmann transport, 2 runs (6 atoms, 6 bands): 2.8 min (5,963 irreducible k-points) and 18 min (14,881 irreducible k-points) on 32 vCPUs (Intel Xeon).", "Together these used 13 vCPU-hours."]}}